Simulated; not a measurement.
{"formula": "SrMn3O6", "space_group": "Cc", "property": "effective masses", "method": {"name": "r²SCAN+U without spin–orbit coupling or phonons, as the bare bands' conductivity masses, averaged over each edge's carriers at 300 K", "program": "The DFT code and BoltzTraP2 26.3.1"}, "notes": ["A carrier's mass is the harmonic mean over directions.", "The distance to the next band is the least at one k-point, among the states within 0.1 eV of the edge.", "A density-of-states mass is that of one band with both spins which would hold as many carriers.", "The moments are held in their order, which a real crystal may have lost at 300 K. Another order, even of nearly the same energy, can halve or double a heavy mass.", "These masses can depend strongly on the U, and with the same U two codes differed by a quarter in one of our tests. Real carriers in such a crystal may hop as small polarons, which are left out.", "Coordinates of k are in the reciprocal axes of the conventional cell.", "The remaining notes are on the crystal's structure and ground state.", "In our tests on oxides, the gap in r²SCAN with a U missed measured ones by 0.5 eV on average, and was about as often too wide as too narrow.", "r²SCAN+U can choose the wrong magnetic order, or give one to a crystal that really has none.", "With a U, an order of the d orbitals can distort a crystal far more than it really does."], "caution": "Some of these results are doubtful; see the notes after them.", "values": {"electron_mass_mₑ": 3.2, "electron_masses_by_direction_mₑ": {"at 2° from [101]": 1.6, "at 24° from [10−1]": 4.4, "along b": 13}, "electron_density_of_states_mass_mₑ": 5.9, "effective_density_of_conduction_states_at_300_K_per_cm3": 3.6e+20, "conduction_bottom_at": "near k = (0.11, 0.11, −0.43)", "distance_to_the_next_conduction_band_of_its_spin_eV": 0.0, "distance_to_the_conduction_bottom_of_the_other_spin_eV": 1.17, "hole_mass_mₑ": 8.5, "hole_masses_by_direction_mₑ": {"at 8° from [10−1]": 5.2, "at 14° from [101]": 9.2, "along b": 20}, "hole_density_of_states_mass_mₑ": 9.1, "effective_density_of_valence_states_at_300_K_per_cm3": 6.9e+20, "valence_top_at": "near k = (0.5, 0.06, 0.12)", "distance_to_the_next_valence_band_of_its_spin_eV": 0.0, "distance_to_the_valence_top_of_the_other_spin_eV": 1.24}, "structure": {"cell": {"a": 7.335, "b": 13.495, "c": 4.934, "beta": 92.43}, "sites": [["Sr", "4a", 0, 0.2165, 0], ["Mn", "4a", 0.0076, 0.4098, 0.5474], ["Mn", "4a", 0.1869, 0.0574, 0.4195], ["Mn", "4a", 0.3255, 0.437, 0.9597], ["O", "4a", 0.0196, 0.1535, 0.5234], ["O", "4a", 0.0278, 0.0345, 0.1028], ["O", "4a", 0.189, 0.343, 0.7619], ["O", "4a", 0.1885, 0.4543, 0.3089], ["O", "4a", 0.3194, 0.1531, 0.2428], ["O", "4a", 0.3318, 0.0445, 0.7536]], "relaxed_in": "r²SCAN+U (U = 1.7 eV on Mn)", "starting_structure": "a calculated one from the Alexandria database"}, "ground_state": {"method": "r²SCAN+U", "program": "dft", "energy_above_hull_meV_per_atom": 77, "magnetic_order": "ferromagnetic", "kind_of_order_is_decided_in_this_method": false}, "notes_on_the_results": {"notes": ["The gap of these bands, 1.07 eV, is well under HSE06's, 2.21, but HSE06 can overstate the gaps of such compounds, so either may be the nearer.", "The remaining notes are on the crystal's structure and ground state.", "The crystal's relaxation began in space group Cmc2_1 with 20 atoms in the primitive cell, and didn't keep that symmetry.", "The gap depends on the magnetic order: on the k-points of the final runs in r²SCAN+U, an order with opposed spins at +4.4 meV per Mn has a gap about 0.4 eV wider than the given order's."], "on_the_method": {"known_error": "We have no test on magnets or on bands as narrow as its electrons' and holes', whose masses depend strongly on the functional and the U, and whose real carriers often hop as small polarons."}}, "run_times": {"this_property": ["r²SCAN+U single point with band energies, 6 runs (20 atoms, 160 k-points, spin-polarised): from 44 s (bands at 2 k-points) to 1.9 min (bands at 320 k-points) on 16 vCPUs (AMD EPYC), summing to 8.8 min.", "BoltzTraP2, band interpolation and Boltzmann transport (20 atoms, 4 bands, 675 irreducible k-points): 9 s on 4 vCPUs (AMD EPYC).", "Together these used 2.4 vCPU-hours."]}}